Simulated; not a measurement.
{"formula": "Zn3MnF8", "space_group": "Cm", "property": "altermagnetism and spin splitting", "method": {"name": "r²SCAN+U (U = 1.7 eV on Mn)", "program": "dft", "known_error": "Its classing of a given order agreed with a second analysis for all 137 antiferromagnets in our tests, so it is as sure as the calculated order and structure."}, "notes": ["The remaining notes are on the crystal's structure and ground state.", "In our tests on five chlorides and bromides, the gap in r²SCAN with a U was up to 1.5 eV too narrow. We have tested no fluoride, whose gap may be several eV too narrow.", "r²SCAN+U can choose the wrong magnetic order, or give one to a crystal that really has none."], "structure": {"cell": {"a": 12.852, "b": 3.978, "c": 6.709, "beta": 104.51}, "sites": [["Zn", "2a", 0, 0, 0], ["Zn", "2a", 0.1059, 0, 0.5871], ["Zn", "2a", 0.2987, 0, 0.985], ["Mn", "2a", 0.4053, 0, 0.569], ["F", "2a", 0.0502, 0, 0.2924], ["F", "2a", 0.1366, 0, 0.9122], ["F", "2a", 0.264, 0, 0.6688], ["F", "2a", 0.3263, 0, 0.2761], ["F", "2a", 0.464, 0, 0.9376], ["F", "2a", 0.5753, 0, 0.5931], ["F", "2a", 0.8373, 0, 0.9783], ["F", "2a", 0.9462, 0, 0.6495]], "relaxed_in": "r²SCAN+U (U = 1.7 eV on Mn)", "starting_structure": "a calculated one from the Alexandria database"}, "values": {"is_altermagnet": false, "largest_spin_moment_within_a_sphere_μB": 4.1}, "ground_state": {"method": "r²SCAN+U", "program": "dft", "energy_above_hull_meV_per_atom": 69, "magnetic_order": "antiferromagnetic"}, "notes_on_the_results": {"notes": ["In the calculated order, spins are opposed in all of the Mn–Mn pairs at 3.98 Å. The real crystal's pattern can be another.", "It isn't an altermagnet, since a translation takes one spin's atoms to the other's, which makes the two spins' bands the same at every k-point. None of the orders that were searched is one."]}}